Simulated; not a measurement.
{"formula": "Ba4AgAu3", "space_group": "Pmm2", "property": "Bader charges", "method": {"name": "r²SCAN, with Bader's analysis of the density", "program": "our DFT code", "known_error": "In our tests on over 100 crystals, our DFT code's and VASP's mean charges of an element differed by 0.01 e in the median, and by about 0.3 e at most, in perchlorates, where our DFT code's match a calculation with all the electrons."}, "notes": ["Sites are numbered by element in the order of the structure's list, and are given only where an element's atoms differ by 0.05 e or more.", "A Bader charge is not an oxidation state: in a salt it's usually smaller, and in an alloy it also counts how the atoms share the space.", "Our own script averages the atoms' charges, and gives any maximum of the density on a bond between two like atoms of a non-metal or metalloid to those atoms.", "Electrons between the atoms, as in an electride, count as an atom's unless the density has a maximum there.", "The values leave out spin–orbit coupling."], "values": {"mean_charges_e": {"Ba": 1.18, "Ag": -0.97, "Au": -1.26}, "charges_of_unlike_sites_e": {"Au1": -1.3, "Au2": -1.23, "Au3": -1.23}, "mean_basin_volumes_Å3": {"Ba": 31.0, "Ag": 36.1, "Au": 38.1}}, "structure": {"cell": {"a": 4.525, "b": 4.935, "c": 12.284}, "sites": [["Ba", "1a", 0, 0, 0], ["Ba", "1b", 0, 0.5, 0.2649], ["Ba", "1c", 0.5, 0, 0.4893], ["Ba", "1d", 0.5, 0.5, 0.7681], ["Ag", "1a", 0, 0, 0.6994], ["Au", "1b", 0, 0.5, 0.5565], ["Au", "1c", 0.5, 0, 0.2101], ["Au", "1d", 0.5, 0.5, 0.0514]], "relaxed_in": "r²SCAN", "starting_structure": "a calculated one from the Alexandria database"}, "ground_state": {"method": "r²SCAN", "program": "our DFT code", "energy_above_hull_meV_per_atom": 3, "magnetic_order": "none"}, "run_times": {"this_property": ["Our DFT code, r²SCAN single point with Bader charges (8 atoms, 336 k-points): 66 s on 4 vCPUs (Intel Xeon)."]}}